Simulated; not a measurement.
{"material": "amorphous Dy₀.₈Zr₀.₂O₁.₆ on GaN", "family": "amorphous insulators on GaN and silicon carbide", "design": {"channel": "GaN", "host": "Dy", "guest": "Zr", "share": 0.2, "nitrogen": 0}, "what": "one cell of amorphous Dy₀.₈Zr₀.₂O₁.₆", "formula": "Dy32Zr8O64", "method": "Quenched from the melt with the learned potential PET-MAD, which also gave the vibrations, and relaxed with its cell in r²SCAN (our DFT code). The gap with vibrations is from one snapshot, so its difference from the gap at rest is noisy. A gap is at Γ. It passes over one filled level for every 20 anions, and up to as many empty ones that are spread over fewer than ten atoms. The optical permittivity is from r²SCAN in VASP.", "check_against_measurements": {"summary": "Barriers for holes were compared with 18 photoemission values from three groups, mostly of simple oxides on GaN. A change of insulator within one group's values was 0.63 eV off, against 1.03 eV for predicting no change, but among the metal oxides alone it was hardly better than predicting no change. Barriers for electrons failed the same check (1.6 eV off, no better than no change), and oxynitrides, the interface's own dipole and the other properties are unchecked.", "properties": {"barrier for holes": {"bar": "missed, with an error in a change of 0.63 eV, where 0.5 was allowed and predicting no change gives 1.03", "least_change_taken_as_resolved": "0.65 eV"}}, "failed": {"barrier for electrons": "an error in a change of 1.63 eV, against a bar of 0.50 and 1.60 for predicting no change"}}, "known_limit": "Against 12 measured cases on GaN and SiC, ten of this method's conduction edges were within about 0.8 eV, as often high as low. MgO's was about 3 eV too low, and that of an oxide of Al and Ti 1.5 eV too high. So a change in the barrier for electrons between insulators was no better than predicting none. Where our DFT code holds a lanthanide's 4f shell in the core, it uses pslibrary's PAW files with an added f projector. That projector was set by agreement with VASP, so a repeat in VASP isn't wholly independent.", "caveats": ["The learned potential treated Dy as Y. DFT has Dy with its 4f shell in the core, so the edges leave out any 4f levels.", "By our own rule, a cell is partly crystallised if its cations' strongest Bragg peak is over half a perfect crystal's. Glassy ones have 0.15 to 0.4 of it, and some lie between.", "The hybrid's gaps of these glasses can miss those of real films by about 2 eV either way. Silica's is 9.9 eV against a measured 8.9 (Afanas'ev and Stesmans, 2000), and MgO's barriers on GaN are 2.3 eV for holes and 0.1 for electrons, against a measured 1.2 and 2.8 (Supardan and colleagues, 2019)."], "quench_ps": 13.8, "partly_crystallised": true, "density_g_cm3": 7.55, "optical_permittivity_zz": 3.895, "gap_ev": {"r2scan": 3.667, "hse06": 4.672, "dielectric_dependent_pbe0": 5.464, "dielectric_dependent_pbe0_with_vibrations": 5.478}, "cations": {"Dy": {"anions_around": 6.281, "median_bond_angstrom": 2.285}, "Zr": {"anions_around": 5.875, "median_bond_angstrom": 2.112}}, "largest_force_left_ev_angstrom": 0.032, "structure_from_learned_potential": {"lattice_angstrom": [[11.573, 0.0, 0.0], [0.0, 11.573, 0.0], [0.0, 0.0, 11.573]], "sites_fractional": [["O", 0.0046, 0.6815, 0.1906], ["O", 0.8588, 0.0223, 0.5683], ["O", 0.322, 0.3808, 0.7705], ["O", 0.7789, 0.8144, 0.1108], ["O", 0.149, 0.3694, 0.0189], ["O", 0.2655, 0.8266, 0.17], ["Zr", 0.3247, 0.0033, 0.1079], ["Zr", 0.9332, 0.8149, 0.7691], ["Dy", 0.8521, 0.6539, 0.0492], ["O", 0.3537, 0.0082, 0.2868], ["Dy", 0.0318, 0.1017, 0.2191], ["O", 0.8627, 0.0005, 0.8165], ["O", 0.9127, 0.2607, 0.5546], ["Dy", 0.987, 0.6538, 0.3879], ["Dy", 0.5535, 0.517, 0.0129], ["O", 0.9127, 0.2762, 0.3016], ["Dy", 0.3409, 0.6275, 0.1615], ["Zr", 0.6051, 0.1133, 0.079], ["O", 0.5466, 0.8347, 0.8396], ["O", 0.4662, 0.0815, 0.4717], ["Dy", 0.6043, 0.8161, 0.0296], ["Dy", 0.6511, 0.6622, 0.7583], ["Dy", 0.7937, 0.1559, 0.4285], ["O", 0.8891, 0.2895, 0.8058], ["O", 0.3686, 0.2871, 0.3077], ["O", 0.3791, 0.2851, 0.5615], ["Dy", 0.2922, 0.1455, 0.4205], ["O", 0.2081, 0.1274, 0.1445], ["O", 0.4224, 0.8483, 0.4457], ["O", 0.7621, 0.5063, 0.7515], ["Dy", 0.7124, 0.8389, 0.5294], ["O", 0.5196, 0.9624, 0.1505], ["O", 0.0048, 0.9427, 0.1306], ["O", 0.5421, 0.3362, 0.7195], ["Zr", 0.8865, 0.1395, 0.6951], ["O", 0.9373, 0.5061, 0.5132], ["Dy", 0.0107, 0.94, 0.4875], ["O", 0.3239, 0.6582, 0.3443], ["O", 0.2991, 0.8393, 0.7094], ["Dy", 0.0821, 0.5014, 0.1481], ["O", 0.5217, 0.5306, 0.2066], ["O", 0.9005, 0.4741, 0.1018], ["O", 0.1895, 0.6154, 0.0338], ["Dy", 0.5397, 0.3625, 0.3188], ["Dy", 0.8634, 0.9884, 0.0097], ["Dy", 0.9354, 0.4765, 0.7018], ["Dy", 0.1955, 0.0027, 0.7733], ["O", 0.4703, 0.485, 0.4528], ["O", 0.954, 0.7873, 0.9407], ["O", 0.5979, 0.6859, 0.5705], ["Dy", 0.4288, 0.4792, 0.6487], ["O", 0.9477, 0.1796, 0.047], ["Dy", 0.5072, 0.6653, 0.4054], ["Dy", 0.254, 0.845, 0.3545], ["O", 0.7071, 0.1725, 0.6877], ["O", 0.4191, 0.1461, 0.0484], ["O", 0.6871, 0.6533, 0.9608], ["O", 0.0993, 0.4027, 0.7873], ["O", 0.6214, 0.8057, 0.333], ["O", 0.4538, 0.6984, 0.0307], ["O", 0.9989, 0.6587, 0.7193], ["O", 0.604, 0.9517, 0.617], ["Dy", 0.0547, 0.2484, 0.9038], ["Dy", 0.2108, 0.2651, 0.6653], ["O", 0.242, 0.6245, 0.8085], ["O", 0.6754, 0.9799, 0.9734], ["O", 0.636, 0.2675, 0.4576], ["Zr", 0.5391, 0.2086, 0.5927], ["O", 0.2596, 0.5441, 0.5728], ["Dy", 0.1756, 0.6969, 0.6462], ["Zr", 0.5197, 0.9591, 0.3414], ["O", 0.8745, 0.8048, 0.4194], ["Zr", 0.2334, 0.4738, 0.8892], ["O", 0.6941, 0.397, 0.9945], ["O", 0.6296, 0.2578, 0.1834], ["O", 0.1548, 0.2989, 0.471], ["O", 0.2412, 0.1771, 0.8521], ["Dy", 0.6409, 0.0123, 0.791], ["O", 0.9168, 0.0342, 0.3475], ["O", 0.3876, 0.4078, 0.9871], ["Dy", 0.7984, 0.9078, 0.2705], ["O", 0.2567, 0.074, 0.6072], ["Dy", 0.7056, 0.3334, 0.8183], ["O", 0.0578, 0.1399, 0.7355], ["O", 0.0611, 0.889, 0.6827], ["O", 0.7672, 0.0756, 0.1527], ["O", 0.114, 0.767, 0.4652], ["O", 0.6105, 0.1841, 0.9182], ["Dy", 0.3041, 0.2981, 0.1249], ["Dy", 0.8126, 0.3077, 0.1193], ["Dy", 0.4202, 0.9511, 0.6132], ["Dy", 0.2766, 0.4602, 0.4016], ["O", 0.262, 0.4628, 0.2083], ["Dy", 0.4253, 0.2374, 0.8639], ["O", 0.4702, 0.1, 0.7333], ["O", 0.1459, 0.0144, 0.3788], ["O", 0.2515, 0.9192, 0.959], ["O", 0.0779, 0.4888, 0.339], ["Zr", 0.9955, 0.36, 0.4326], ["Dy", 0.3796, 0.7455, 0.8605], ["O", 0.4854, 0.5853, 0.8051], ["Dy", 0.1111, 0.7983, 0.063], ["O", 0.6801, 0.0121, 0.3825], ["O", 0.781, 0.7933, 0.7021]]}, "structure_after_r2scan": {"lattice_angstrom": [[11.832, 0.18, -0.182], [0.18, 11.152, -0.001], [-0.182, -0.001, 11.596]], "sites_fractional": [["O", 0.0103, 0.6821, 0.1828], ["O", 0.8599, 0.0279, 0.5652], ["O", 0.3209, 0.3811, 0.7738], ["O", 0.7765, 0.8079, 0.1186], ["O", 0.153, 0.3632, 0.0185], ["O", 0.2621, 0.8232, 0.17], ["Zr", 0.3265, 0.9955, 0.1055], ["Zr", 0.9299, 0.8155, 0.7688], ["Dy", 0.8518, 0.6503, 0.0438], ["O", 0.3548, 0.0057, 0.2844], ["Dy", 0.0363, 0.0999, 0.2209], ["O", 0.867, 0.006, 0.8193], ["O", 0.9132, 0.2775, 0.5621], ["Dy", 0.9909, 0.6589, 0.3778], ["Dy", 0.5514, 0.5152, 0.0171], ["O", 0.9049, 0.2825, 0.3061], ["Dy", 0.3415, 0.6238, 0.1605], ["Zr", 0.6037, 0.1157, 0.0783], ["O", 0.5398, 0.8398, 0.8295], ["O", 0.4633, 0.0816, 0.4741], ["Dy", 0.6046, 0.8155, 0.0305], ["Dy", 0.6453, 0.6646, 0.7605], ["Dy", 0.794, 0.1656, 0.4303], ["O", 0.8899, 0.2931, 0.8097], ["O", 0.3696, 0.282, 0.3098], ["O", 0.3762, 0.2859, 0.565], ["Dy", 0.2912, 0.1452, 0.4245], ["O", 0.2077, 0.121, 0.135], ["O", 0.4242, 0.8459, 0.4459], ["O", 0.7615, 0.5078, 0.7461], ["Dy", 0.717, 0.8361, 0.531], ["O", 0.5263, 0.9605, 0.1547], ["O", 0.0056, 0.9405, 0.1313], ["O", 0.5399, 0.3352, 0.7222], ["Zr", 0.8885, 0.1438, 0.6975], ["O", 0.9417, 0.5179, 0.5057], ["Dy", 0.0123, 0.9443, 0.4854], ["O", 0.3256, 0.6545, 0.344], ["O", 0.2989, 0.8323, 0.7006], ["Dy", 0.0842, 0.4977, 0.1468], ["O", 0.5199, 0.5345, 0.2144], ["O", 0.905, 0.4696, 0.1043], ["O", 0.1886, 0.6104, 0.0317], ["Dy", 0.5349, 0.3594, 0.3229], ["Dy", 0.8642, 0.9895, 0.0116], ["Dy", 0.9289, 0.4673, 0.6933], ["Dy", 0.1974, 0.9968, 0.7671], ["O", 0.4657, 0.4835, 0.4593], ["O", 0.9486, 0.7874, 0.9403], ["O", 0.5983, 0.6907, 0.5731], ["Dy", 0.4225, 0.4784, 0.6519], ["O", 0.9495, 0.1786, 0.0469], ["Dy", 0.5087, 0.6634, 0.4052], ["Dy", 0.2565, 0.8436, 0.3559], ["O", 0.7106, 0.1749, 0.6917], ["O", 0.4194, 0.1408, 0.0438], ["O", 0.6839, 0.6515, 0.9604], ["O", 0.0979, 0.4021, 0.7875], ["O", 0.6272, 0.8078, 0.3467], ["O", 0.4539, 0.7009, 0.0331], ["O", 0.9928, 0.6543, 0.7193], ["O", 0.6103, 0.9661, 0.603], ["Dy", 0.0577, 0.2434, 0.9042], ["Dy", 0.2102, 0.268, 0.666], ["O", 0.2402, 0.6279, 0.8106], ["O", 0.6789, 0.9757, 0.9727], ["O", 0.6336, 0.2703, 0.4649], ["Zr", 0.5415, 0.2033, 0.5947], ["O", 0.2507, 0.5373, 0.5745], ["Dy", 0.166, 0.6943, 0.6476], ["Zr", 0.5203, 0.9631, 0.3457], ["O", 0.876, 0.8097, 0.4219], ["Zr", 0.2297, 0.4735, 0.8922], ["O", 0.6988, 0.4002, 0.9958], ["O", 0.6215, 0.2642, 0.1803], ["O", 0.1538, 0.2932, 0.4712], ["O", 0.2438, 0.173, 0.8478], ["Dy", 0.6503, 0.0078, 0.7878], ["O", 0.916, 0.0388, 0.3449], ["O", 0.3856, 0.413, 0.9931], ["Dy", 0.7916, 0.9143, 0.273], ["O", 0.2623, 0.0683, 0.607], ["Dy", 0.7049, 0.3365, 0.8192], ["O", 0.0593, 0.1396, 0.7311], ["O", 0.0579, 0.8848, 0.683], ["O", 0.7692, 0.0858, 0.1473], ["O", 0.1153, 0.7688, 0.4607], ["O", 0.6092, 0.1874, 0.919], ["Dy", 0.3071, 0.2928, 0.1237], ["Dy", 0.8127, 0.3029, 0.1212], ["Dy", 0.428, 0.941, 0.618], ["Dy", 0.2778, 0.4575, 0.4031], ["O", 0.2616, 0.4602, 0.2099], ["Dy", 0.4261, 0.2332, 0.8609], ["O", 0.4774, 0.0953, 0.7336], ["O", 0.1448, 0.0181, 0.3753], ["O", 0.2554, 0.9091, 0.9531], ["O", 0.0818, 0.4857, 0.3364], ["Zr", 0.9975, 0.3639, 0.4314], ["Dy", 0.3779, 0.7474, 0.8611], ["O", 0.4872, 0.5835, 0.8094], ["Dy", 0.1108, 0.7956, 0.0579], ["O", 0.6754, 0.0315, 0.3683], ["O", 0.7713, 0.8053, 0.7151]]}, "run_times": ["r²SCAN and HSE06 on the channel's crystal in our DFT code (4 atoms): 11 s on 16 vCPUs (Intel Xeon).", "melt, quench and vibrations of the glass with PET-MAD, 6 runs (104 atoms): 1,072 to 2,290 s each on 4 vCPUs (AMD EPYC, Intel Xeon).", "r²SCAN relaxation of the glass in our DFT code, 6 runs (104 atoms): 164 to 837 s each on 16 vCPUs (Intel Xeon).", "levels of the glass in our DFT code, once with HSE06 and twice with dielectric-dependent PBE0, 6 runs (104 atoms): 377 to 529 s each on 16 vCPUs (Intel Xeon).", "melt and quench of the insulator on the channel with PET-MAD, 10 runs (281 atoms): 565 to 1,528 s each on 16 vCPUs (AMD EPYC, Intel Xeon).", "r²SCAN relaxation of the stack in our DFT code, 10 runs (371 atoms): 270 to 709 s each on 16 vCPUs (AMD EPYC, Intel Xeon)."]}